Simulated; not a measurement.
{"formula": "CoRuSe4", "space_group": "P2_1/c", "property": "magnetocrystalline anisotropy and orbital moments", "method": {"name": "r²SCAN with spin–orbit coupling, in the projected form, by second variation, summed by tetrahedra, without the spins' canting", "program": "dft", "known_error": "On 20 ferromagnetic metals in our tests, given their measured structures and orders, it had the measured easy direction for 16 and the anisotropy constant within a factor of two for 10, but another order can reverse its sign. r²SCAN has no unique form for spins that can tilt. On 60 random magnets with small cells, in the DFT code but with smearing, older PAW data and coarser k-meshes, the spin–orbit part in its multicollinear form, which we trust less, differed from the projected form's by a median of 21%, and had the other sign for 6."}, "notes": ["The anisotropy is for 0 K, and includes the dipolar energy. We haven't tested the orbital moments against measurements.", "An element's sites are numbered as they come in the structure.", "The remaining notes are on the crystal's structure and ground state.", "Without a U, r²SCAN can turn an insulating sulfide or selenide with moments into a metal, as r²SCAN did GaV₄S₈ in our tests, though most such metals had no gap in HSE06 either.", "r²SCAN can give a metal moments that are too large, or that the real one lacks, and can choose the wrong order."], "values": {"anisotropy_constant_MJ_per_m3": 0.17, "anisotropy_energy_meV_per_magnetic_atom": 0.11, "easy_axis": "[1 0 −0.45]", "hard_axis": "[0.47 0 1]", "direction_is_clear_of_the_k_point_error": true, "spin_magnetisation_T": 0.11, "orbital_moments_μB": {"spins along [1 0 −0.45]": {"Co": 0.059, "Ru": 0.014, "Se1": 0.006, "Se2": 0.002}, "spins along b": {"Co": 0.053, "Ru": 0.017, "Se1": 0.003, "Se2": 0.003}}}, "structure": {"cell": {"a": 5.91, "b": 5.949, "c": 5.965, "beta": 90.54}, "sites": [["Co", "2a", 0, 0, 0], ["Ru", "2d", 0.5, 0, 0.5], ["Se", "4e", 0.1171, 0.1204, 0.617], ["Se", "4e", 0.3786, 0.6184, 0.6184]], "relaxed_in": "r²SCAN", "starting_structure": "a calculated one, made by putting other elements into a structure from the Materials Project or the Crystallography Open Database and relaxing it with the learned potential PET-OMat"}, "ground_state": {"method": "r²SCAN", "program": "dft", "energy_above_hull_meV_per_atom": 22, "magnetic_order": "ferromagnetic"}, "notes_on_the_results": {"notes": ["Spin–orbit coupling is added to the collinear state by second variation. In r²SCAN the spin moments within atomic spheres are Co 1.21, Ru −0.10 μB.", "The easiest direction is [1 0 −0.45]. Spins along b cost 0.110 meV per magnetic atom more, and along [0.47 0 1], the hardest, 0.164. The barrier between the first two is K = 0.168 MJ/m³, to within about 0.008 from the k-points and how they are summed.", "In meV per magnetic atom, the energy along b less that along [1 0 −0.45] is made of +0.101 from spin–orbit coupling in second variation with smearing, +0.011 from removing the smearing and −0.002 from the dipolar fields between the atoms (without a sample's shape). Half the change in each element's spin–orbit energy is Co −0.044, Ru +0.070, Se +0.067. That splits what two elements cause together equally between them, and would add up to the first part if second order were exact.", "Orbital moments are means over a site's atoms, projected on orthogonalised (Löwdin) atomic orbitals, in second variation, and positive where parallel to the atom's spin.", "The anisotropy field 2|K|/M would be 3.80 T and the hardness 4.14, but no field, magnetic hardness or energy product is given as a value where μ₀M is under 0.2 T.", "The dipolar part is summed over the spin density of the run without spin–orbit coupling. It leaves out each atom's field on itself, taking an atom to be all the points that lie nearest to it.", "In its projected form, r²SCAN sees the spin density only along the direction that is being tested, so a tilt of the spins away from that direction has no exchange field. Symmetry lets the spins cant when they lie along some of these directions. The projected form leaves out the energy of that canting, which can exceed the whole anisotropy, and reverse its sign.", "The finest k-mesh has 1,792 points. The directions' energies are summed on it by tetrahedra, which have no smearing but converge more slowly with the k-mesh. The density, the spin and orbital moments and the elements' shares have a Gaussian smearing of 0.1 eV. The PAW data and the cutoff, of 561 eV, are the defaults of the DFT code."]}, "run_times": {"this_property": ["r²SCAN single point (12 atoms, 224 k-points, spin-polarised): 38 s on 8 vCPUs (Intel Xeon).", "NumPy and SciPy, dipolar sum over the spin density: 6 s on 8 vCPUs (Intel Xeon).", "r²SCAN single point with force-theorem magnetic anisotropy, continued from the converged state (12 atoms, 224 k-points, 1,792-point k-mesh for the non-self-consistent bands, spin-polarised): 5.9 min on 8 vCPUs (Intel Xeon).", "Together these used 53 vCPU-minutes."]}}